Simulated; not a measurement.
{"formula": "Co2Ge", "space_group": "P6_3/mmc", "property": "electric field gradients and quadrupole couplings", "method": {"name": "r²SCAN", "program": "dft", "known_error": "In our tests on 74 crystals, none a known magnet or with a U, 83 quadrupole couplings lay typically 10% from the measured ones, but small ones can be far off, and in four salts with nearly degenerate d orbitals Fe's Mössbauer splittings were mostly 1.6 to 3 times too large."}, "notes": ["The gradients are for atoms at rest. Vzz is the tensor's principal value of largest size. A coupling is the size of eQVzz/h, for the isotope's tabulated quadrupole moment Q (Stone, IAEA, INDC(NDS)-0833, 2021). A site's number counts its element's sites in the structure's order.", "The gradients are those of the magnetic state, whose order, uneven filling of the orbitals or slight distortion can give a site a gradient or an asymmetry that the structure's symmetry forbids. Where it makes a site's atoms differ, the largest is given. An NQR line leaves out the hyperfine field of that order, which would split it.", "The remaining notes are on the crystal's structure and ground state.", "A real form can lie above another if it is made at high pressure or temperature. DFT can also misrank two forms, as r²SCAN puts rutile above anatase, and hcp Co above bcc.", "r²SCAN puts the magnetic metals Cr, Fe and Co too low in energy beside many of their compounds, so one that has been made can seem unstable, most of all where that element is among its competing phases.", "A non-collinear magnetic order, of which none was calculated, may be lower.", "r²SCAN can give a metal moments that are too large, or that the real one lacks, and can choose the wrong order."], "caution": "Some of these results are doubtful; see the notes after them.", "values": {"sites": {"Co1": {"Vzz_1e21_V_per_m2": 1.0, "asymmetry": 0.59, "Vzz_axis": "at 16° to its shortest bond (to Co)", "isotope": "59Co", "quadrupole_coupling_size_MHz": 10.1, "highest_NQR_line_MHz": 2.09}, "Co2": {"Vzz_1e21_V_per_m2": 4.08, "asymmetry": 0.89, "Vzz_axis": "along c (towards a neighbouring Ge)", "isotope": "59Co", "quadrupole_coupling_size_MHz": 41.4, "highest_NQR_line_MHz": 8.12}, "Ge": {"Vzz_1e21_V_per_m2": 5.52, "asymmetry": 0.97, "isotope": "73Ge", "quadrupole_coupling_size_MHz": 26.2, "highest_NQR_line_MHz": 4.01}}}, "structure": {"cell": {"a": 4.034, "c": 4.901}, "sites": [["Co", "2a", 0, 0, 0], ["Co", "2c", "1/3", "2/3", 0.25], ["Ge", "2d", "1/3", "2/3", 0.75]], "relaxed_in": "r²SCAN", "starting_structure": "a calculated one from the Materials Project"}, "ground_state": {"method": "r²SCAN", "program": "dft", "energy_above_hull_meV_per_atom": 138, "magnetic_order": "antiferromagnetic"}, "notes_on_the_results": {"notes": ["By Löwdin's projections, Co1's d orbitals hold 7.84 electrons, and dxy + dx²−y² − (dxz + dyz)/2 − dz² is +0.10, with z along the axis of Vzz; Co2's d orbitals hold 8.06 electrons, and dxy + dx²−y² − (dxz + dyz)/2 − dz² is +0.05, with z along the axis of Vzz. These counts move charge from anions to cations, so they compare only between sites with like neighbours, and to about 0.03 electron. A positive imbalance makes Vzz more positive, but uneven p orbitals, which aren't counted, often outweigh it.", "At Ge, a coarser mesh of k-points may change the gradient by up to a quarter, or by 0.04 × 10²¹ V/m² where it is small.", "Where the asymmetry is near 1, Vzz's sign and axis say little.", "The remaining notes are on the crystal's structure and ground state.", "Another structure of this formula, one from the Materials Project in space group Pnma, lies 56 meV per atom below the crystal.", "In its magnetic order, a distortion strains the crystal by up to 1.3% and shifts atoms by up to 0.09 Å, which is averaged out in the structure that is given."]}, "run_times": {"this_property": ["r²SCAN single point with electric field gradients, 2 runs (12 atoms, spin-polarised): 36 s (630 k-points) and 42 s (1,344 k-points) on 16 vCPUs (AMD EPYC).", "r²SCAN single point (12 atoms, 630 k-points, spin-polarised): 78 s on 16 vCPUs (Intel Xeon).", "Together these used 42 vCPU-minutes."]}}